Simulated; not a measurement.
{"formula": "LiCl", "space_group": "Fm-3m", "property": "an insulator's quasiparticle gap, as photoemission measures it", "method": {"name": "G₀W₀, starting from the crystal as relaxed in r²SCAN", "program": "dft", "settings": {"start": "HSE06"}, "as_run": ["G₀W₀ from HSE06, by the DFT code, on the structure that r²SCAN relaxed in the DFT code, with the screening's full dependence on frequency and without spin–orbit coupling or phonons."], "by_quantity": ["band gap, least direct gap: G₀W₀ from HSE06"], "in_general": "One step of many-body perturbation theory corrects a starting functional's band edges for screened exchange and correlation. Excitons, phonons and spin–orbit coupling, which usually lower absorption edges, are left out. Started from r²SCAN it averaged 0.1 eV above 24 simple solids' measured gaps, and started from HSE06 0.3, scattering by 0.2. From r²SCAN, shallow filled d levels left gaps too narrow, by 1.4 eV in CuCl and 0.5 in ZnO, probably partly because our basis is incomplete. The DFT code calculates the quasiparticle levels. Our own scripts extrapolate them in plane waves and k-points, interpolate the corrections onto the crystal's denser bands, and for heavy atoms may estimate spin–orbit coupling from its effect in r²SCAN."}, "notes": ["G₀W₀ from HSE06, by the DFT code, on the structure that r²SCAN relaxed in the DFT code, with the screening's full dependence on frequency and without spin–orbit coupling or phonons."], "caution": "Some of these results are doubtful; see the notes after them.", "values": {"band_gap_by_G₀W₀_from_HSE06_in_eV": 9.71, "least_direct_gap_by_G₀W₀_from_HSE06_in_eV": 9.71, "excess_of_the_least_direct_gap_over_the_band_gap_by_G₀W₀_from_HSE06_in_eV": 0}, "structure": {"cell": {"a": 5.113}, "sites": [["Li", "4a", 0, 0, 0], ["Cl", "4b", 0.5, 0.5, 0.5]], "relaxed_in": "r²SCAN", "starting_structure": "a measured one from the Crystallography Open Database"}, "notes_on_the_results": {"notes": ["Band gap by G₀W₀: 9.71 eV, direct, at Γ. Other k-points, in another valley or along a flat band, lie so near an edge in energy that whether the gap is direct is too close to tell. Taken at face value, the valence band is about as high at a point near k = (0.17, 0.17, 0) as at Γ. Here k is in the reciprocal axes of the conventional cell.", "In HSE06, G₀W₀'s two edge states lie 7.79 eV apart. With bare exact exchange in place of HSE06's exchange and correlation they would lie 15.1 eV apart, so screening takes back 5.4 eV. The quasiparticles' weights Z are 0.83 at the top and 0.86 at the bottom.", "Convergence: 128 k-points, with the screening and the empty bands cut off at 100 eV, give an unconverged 9.39 eV. Extrapolating the mesh, from 64 and 128 points, changes that by −0.01 eV. Extrapolating the basis, by runs with harder PAW files and cutoffs of up to 600 eV on a coarser mesh, from r²SCAN, changes it by +0.33 eV. The numerical error is about ±0.06 eV, mostly from the basis."], "on_the_method": {"caveats": ["The numerical error is about ±0.06 eV, mostly from the basis."], "uncertainty_of_the_calculation": {"band gap": "0.06 eV"}}}, "run_times": {"this_calculation": ["G₀W₀@HSE06 quasiparticle energies with their ground state, 2 runs (2 atoms, 81 bands, 100 eV screening cutoff): 21 s (4×4×4 k-mesh) and 50 s (128 k-points) on 4 vCPUs (Intel Xeon).", "G₀W₀@r²SCAN quasiparticle energies with their ground state, 4 runs (2 atoms, 16 k-points): from 1 s (81 bands, 100 eV screening cutoff) to 60 s (1,120 bands, 600 eV screening cutoff) on 4 vCPUs (Intel Xeon), summing to 88 s.", "r²SCAN single point with band energies (2 atoms, 7×7×7 k-mesh, bands at 5 k-points): 1 s on 4 vCPUs (Intel Xeon).", "Together these used 11 vCPU-minutes."]}}